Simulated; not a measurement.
{"formula": "Sr2Pd4Zn3Sn", "space_group": "P-4m2", "property": "electric field gradients and quadrupole couplings", "method": {"name": "r²SCAN", "program": "our DFT code", "known_error": "In our tests on 74 crystals, 83 quadrupole couplings of various elements lay typically 10% from the measured ones, and within 25% four times in five, though small ones can be far off."}, "notes": ["The gradients are for atoms at rest. Vzz is the tensor's principal value of largest size. A coupling is the size of eQVzz/h, for the isotope's tabulated quadrupole moment Q (Stone, IAEA, INDC(NDS)-0833, 2021). A site's number counts its element's sites in the structure's order.", "Spin–orbit coupling is left out, which can move the gradients at and beside Sn. In our tests it moved some heavy elements' by next to nothing, and Bi's in Bi₂Se₃ by over half."], "caution": "Some of these results are doubtful; see the notes after them.", "structure": {"cell": {"a": 4.381, "c": 10.668}, "sites": [["Sr", "2g", 0, 0.5, 0.237], ["Pd", "1a", 0, 0, 0], ["Pd", "1b", 0.5, 0.5, 0], ["Pd", "2g", 0, 0.5, 0.639], ["Zn", "1c", 0.5, 0.5, 0.5], ["Zn", "2g", 0, 0.5, 0.8774], ["Sn", "1d", 0, 0, 0.5]], "relaxed_in": "r²SCAN", "starting_structure": "a calculated one from the Alexandria database"}, "values": {"sites": {"Sr": {"Vzz_1e21_V_per_m2": 1.09, "asymmetry": 0.96, "isotope": "87Sr", "quadrupole_coupling_size_MHz": 8.01, "highest_NQR_line_MHz": 1.23}, "Pd1": {"Vzz_1e21_V_per_m2": 6.65, "asymmetry": 0.0, "isotope": "105Pd", "quadrupole_coupling_size_MHz": 106, "highest_NQR_line_MHz": 31.9}, "Pd2": {"Vzz_1e21_V_per_m2": 7.23, "asymmetry": 0.0, "isotope": "105Pd", "quadrupole_coupling_size_MHz": 115, "highest_NQR_line_MHz": 34.6}, "Pd3": {"Vzz_1e21_V_per_m2": 4.86, "asymmetry": 0.68, "isotope": "105Pd", "quadrupole_coupling_size_MHz": 77.5, "highest_NQR_line_MHz": 21.6}, "Zn1": {"Vzz_1e21_V_per_m2": 1.43, "asymmetry": 0.0, "Vzz_axis": "along c", "isotope": "67Zn", "quadrupole_coupling_size_MHz": 4.21, "highest_NQR_line_MHz": 1.26}, "Zn2": {"Vzz_1e21_V_per_m2": -4.45, "asymmetry": 0.03, "Vzz_axis": "along c (towards a neighbouring Pd)", "isotope": "67Zn", "quadrupole_coupling_size_MHz": 13.1, "highest_NQR_line_MHz": 3.93}, "Sn": {"Vzz_1e21_V_per_m2": -7.41, "asymmetry": 0.0}}}, "ground_state": {"method": "r²SCAN", "program": "our DFT code", "energy_above_hull_meV_per_atom": 72, "magnetic_order": "none"}, "notes_on_the_results": {"notes": ["The gradient at Pd1, Pd2 and Pd3 is what is left of large parts that cancel. In our repeats of gradients over 0.3 × 10²¹ V/m² that passed our other checks, our DFT code's and VASP's sizes differed by over a quarter at 3 of 36 sites of Pd and 12 of 55 of Pt.", "At Sr, Pd1, Pd2, Pd3 and Sn, a coarser mesh of k-points may change the gradient by up to a quarter, or by 0.04 × 10²¹ V/m² where it is small.", "Where the asymmetry is near 1, Vzz's sign and axis say little."]}, "run_times": {"this_property": ["Our DFT code, r²SCAN single point with electric field gradients, 2 runs (10 atoms): 18 s (968 k-points) and 29 s (1,960 k-points) on 16 vCPUs (AMD EPYC)."]}}